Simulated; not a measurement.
{"defect": "interstitial H", "place": "6.2 Å into the InP from interface 2, the lower cation-terminated (001) face of InP under HfO₂", "stack": "HfO₂ on In-terminated InP(001)", "series": ["interstitial H in a stack of HfO₂ on In-terminated InP(001), by its depth at interface 2, the lower cation-terminated (001) face of InP under HfO₂"], "model": "The clean cell has 221 atoms and is 11.8 × 11.8 Å in the plane. It repeats 16 Å of InP and 12 Å of amorphous HfO₂, with no vacuum. The cell is a periodic stack of 16 Å of InP(001), at its own r²SCAN lattice in the plane, and 12 Å of amorphous HfO₂, of about 9.7 g/cm³. The channel's two faces have 36 In–O and 2 In–H bonds. Two of the crystal's own bonds beside them have opened. The film has just enough oxygen to close every shell. The learned potentials NEP89 and PET-MAD melted the film and cooled it over about 160 ps, with restraints that kept the faces' chosen bonds, the layers and a small dipole, and kept it from crystallising. It was chosen from several such quenches for a clean gap and a weak field in the channel, in r²SCAN. r²SCAN made and undid 24 defects in it, to let it settle, and relaxed its atoms and its period. A real interface has many local structures, and this is only one model.", "method": "Plane-wave PAW DFT in our DFT code, with waves that fade out about a cutoff of 510 eV and end at 561, the one k-point (¼, ¼, ¼) and 0.01 eV of Gaussian smearing. The meta-GGA r²SCAN and the screened hybrid HSE06 each relaxed all the atoms, at a fixed lattice. The learned potential PET-MAD, which knows no charge, relaxed 78 starts near this site and proposed 32 forms. Rough neutral single points, and then the relaxed states' orbitals, suggested which charges could be stable with the Fermi level between about -0.3 and 1.6 eV on HSE06's scale below. No charge past ±4 was tried, nor past ±2 in a cell that differs from the clean one only by an O atom or an added H. r²SCAN relaxed the likeliest forms, and some that were built by rule, with the charge +1, 0 or −1. In each charge that it held, it also relaxed any new form among the lowest two that another learned potential found from those forms and 32 or more distortions. That search had two rounds, whose starts and forms are counted together, repeats included. The second had more and other distortions, and handed up to twice as many forms to r²SCAN. HSE06 relaxed the lowest of them and further starts, with the charge +1, 0 or −1. Each charge's lowest state was then solved again, in every functional, with a free spin and a search for lower electronic states. A charge counts only if it stays at the defect. Its periodic images are removed by this study's own solution of Komsa and Pasquarello's model, with a Gaussian charge and a fitted dipole between layers of calculated permittivity, lined up at the far atoms. As a check, HSE06 relaxed each state again in a cell of twice the area, without that search. A layer's band edges are calculated apart, in the same functional on a k-mesh, and lined up by the potential at its inner atoms. They are the bulk material's, and lack a thin layer's confinement, though a monolayer's are those of the lone sheet. A crystal's have r²SCAN's shift from spin–orbit coupling, which nothing else has, and a glass's lie in the tails of its bands. No energy has vibrations or temperature.", "known_errors": "Against 10 measured levels of dangling bonds at Si and SiC under SiO₂, HSE06 was 0.58 eV off on average (28% of the gap). That failed our check, as it did no better between like cases than predicting no change. On Si its +1/0 levels were on average 0.31 eV too low (28%), and its 0/−1 levels 0.13 eV too high (12%). On SiC those of a C adatom over a second-layer C, which may not be the measured centre, were 2.01 eV too high (62%). Against 46 measured levels of main-group defects in bulk crystals, placed in the middle of such stacks' channels, HSE06 gave a value for 43, and was 0.13 eV off on average (7% of the gap). That missed our marks, but beat predicting no change between like cases. Against 24 measured levels of transition metals placed likewise, HSE06 was 0.18 eV off on average (13% of the gap). That passed our check. Against 9 measured levels in insulators, which are less surely assigned, HSE06 gave a value for 7, and was 0.54 eV off on average (8% of the insulator's calculated gap), mostly too low. That missed our marks, but beat predicting no change between like cases. Against 36 measured valence offsets at insulators, HSE06 was 0.73 eV off on average (36% of their size), mostly too low. That missed our marks, but beat predicting no change between like cases. HSE06's isotropic hyperfine couplings were a median of 22% from 9 measured ones. That missed our marks, but beat predicting no change between like cases. This stack's HSE06 barrier for holes from InP into amorphous HfO₂, as a mean over its interfaces, is 0.15 eV (8%) under one laboratory's measurement. This stack's HSE06 barrier for electrons from the valence edge of InP into amorphous HfO₂, as a mean over its interfaces, is 0.01 eV (0%) over one laboratory's measurement. A 4×4 k-mesh moved r²SCAN's formation energies of seven defects by up to 0.03 eV (about 1%) in a stack on Si that is 12 Å wide, and a Si vacancy's by 0.18 eV (about 5%) in one of 11 Å. The search for forms had one round unless the method says two, and it can miss a lower one, above all in a glass. After one round, a harder search put some charge over 0.1 eV lower in r²SCAN in 18 of 70 random defects, by 0.55 eV on average (19% of those formation energies) and up to 1.3. After two, a third round did so in 8 of 50 others, by 0.47 eV on average (23% of those formation energies) and up to 1.0. A state with fewer than two unpaired electrons had our DFT code's light search for lower electronic states, and its standard one lowered none of 180 such states. In 139 defects, VASP's r²SCAN levels on the same structures differed by 0.02 eV on average (0.8% of the first layer's HSE06 gap).", "notes": ["In charge +1 it lies 4.6 Å into the InP from interface 2, the lower cation-terminated (001) face of InP under HfO₂.", "In charge −1 it lies 7.8 Å into the InP from interface 2, the lower cation-terminated (001) face of InP under HfO₂.", "At a level outside the gap of InP, one of the two charges would in time give its carrier to those bands. It stays at the defect here, since this thin cell's gap is wider or its own atoms hold it."], "conventions": "Edges, levels and orbitals count from each functional's own valence edge of InP, where that layer comes nearest to the defect. A formation energy has the Fermi level there, and exchanges atoms with H₂ molecules. Atoms keep their numbers in the clean stack. The near atoms' places count from the defect's centre, with z across the layers. Each is at its periodic image nearest that, so a bond may cross the cell's edge. An IAO charge is an atom's charge in our DFT code's intrinsic atomic orbitals. A distortion includes any shift of whole layers against each other, which so small a cell can exaggerate.", "band_edges_eV": {"HSE06": {"InP": {"valence": 0.0, "conduction": 1.32}, "amorphous HfO₂": {"valence": -1.52, "conduction": 4.04}}, "HISS": {"InP": {"valence": 0.0, "conduction": 1.7}, "amorphous HfO₂": {"valence": -1.9, "conduction": 4.46}}, "TASK": {"InP": {"valence": 0.0, "conduction": 1.78}, "amorphous HfO₂": {"valence": -1.11, "conduction": 4.21}}, "r²SCAN": {"InP": {"valence": 0.0, "conduction": 1.0}, "amorphous HfO₂": {"valence": -1.08, "conduction": 3.37}}, "G₀W₀ from HSE06, in the bulk crystal, on HSE06's scale, with no like correction to the defect's levels": {"known_error": "G₀W₀'s edges aren't shown to be better than the hybrids'. It has no vertex terms or vibrations, its gap of Si is 1.41 eV, or 26% over the 1.12 measured at room temperature, and a start from r²SCAN made seven crystals' gaps 6 to 15% narrower.", "InP": {"valence": -0.57, "conduction": 0.9}}}, "lowest held charges as the Fermi level rises through the gap of InP": {"HSE06": ["+1", "−1"], "HISS": ["+1", "−1"], "TASK": ["+1", "−1"], "r²SCAN": ["+1"]}, "charge_transition_levels": [{"charges": "+1/0", "eV": {"HSE06": 1.67, "HISS": 1.97, "TASK": 1.62, "r²SCAN": 1.37}, "against InP": {"over the conduction edge": ["HSE06", "HISS", "r²SCAN"], "in the gap": ["TASK"]}, "in_HSE06": {"both_charges_can_be_the_lowest": false, "mass_weighted_distortion_angstrom_root_u": 12.8, "note": "The two charges differ in their bonds, so the distortion and any relaxation energy include that rebonding, which may have a barrier.", "from the edges of InP, eV": {"over_valence": 1.67, "under_conduction": -0.35}, "from the edges of amorphous HfO₂, eV": {"over_valence": 3.19, "under_conduction": 2.36}, "at the fixed atoms of charge 0": {"vertical_level_eV": 0.8, "relaxation_energy_eV": 0.87}, "eV in a cell of twice the area": 1.65}}, {"charges": "+1/−1", "eV": {"HSE06": 1.31, "HISS": 1.55, "TASK": 1.18, "r²SCAN": 1.02}, "against InP": {"in the gap": ["HSE06", "HISS", "TASK"], "over the conduction edge": ["r²SCAN"]}, "in_HSE06": {"both_charges_can_be_the_lowest": true, "mass_weighted_distortion_angstrom_root_u": 12.7, "note": "The two charges differ in their bonds, so the distortion and any relaxation energy include that rebonding, which may have a barrier.", "from the edges of InP, eV": {"over_valence": 1.31, "under_conduction": 0.01}, "from the edges of amorphous HfO₂, eV": {"over_valence": 2.83, "under_conduction": 2.73}, "eV in a cell of twice the area": 1.31}}, {"charges": "0/−1", "eV": {"HSE06": 0.94, "HISS": 1.13, "TASK": 0.74, "r²SCAN": 0.68}, "against InP": {"in the gap": ["HSE06", "HISS", "TASK", "r²SCAN"]}, "in_HSE06": {"both_charges_can_be_the_lowest": false, "mass_weighted_distortion_angstrom_root_u": 7.6, "note": "The two charges differ in their bonds, so the distortion and any relaxation energy include that rebonding, which may have a barrier.", "from the edges of InP, eV": {"over_valence": 0.94, "under_conduction": 0.38}, "from the edges of amorphous HfO₂, eV": {"over_valence": 2.46, "under_conduction": 3.1}, "at the fixed atoms of charge 0": {"vertical_level_eV": 1.89, "relaxation_energy_eV": 0.95}, "at the fixed atoms of charge −1": {"vertical_level_eV": 0.0, "relaxation_energy_eV": 0.94}, "eV in a cell of twice the area": 0.96}}], "U = E(q+1) + E(q−1) − 2E(q), in eV, by q": {"0": {"HSE06": -0.73, "HISS": -0.84, "TASK": -0.87, "r²SCAN": -0.68}}, "charge_states": [{"charge": "+1", "formation_energy_eV": {"HSE06": 0.01, "HISS": -0.2, "r²SCAN": 0.25}, "in_HSE06": {"net_spin_moment_mu_B": 0, "atoms": [{"atom": "H222", "bonds_angstrom": {"P26": 1.418}, "iao_charge": -0.02}, {"atom": "In18", "bonds_angstrom": {"P9": 2.466, "P10": 2.545, "P25": 2.55}, "bond_angles_degrees": [112.8, 119.2, 127.1], "iao_charge": 0.42, "iao_charge_in_the_clean_stack": 0.31}, {"atom": "P26", "bonds_angstrom": {"H222": 1.418, "In37": 2.58, "In36": 2.589, "In23": 2.629}, "bond_angles_degrees": [94.2, 98.8, 109.6, 110.1, 118.5, 120.3], "iao_charge": -0.14, "iao_charge_in_the_clean_stack": -0.32}, {"atom": "O141", "bonds_angstrom": {"Hf205": 2.08, "Hf143": 2.087, "Hf184": 2.298, "In1": 2.376}, "bond_angles_degrees": [85.0, 94.0, 97.7, 104.5, 127.7, 134.3], "iao_charge": -0.8, "iao_charge_in_the_clean_stack": -0.78}, {"atom": "Hf219", "bonds_angstrom": {"O175": 2.022, "O147": 2.059, "O114": 2.072, "O167": 2.18, "O106": 2.193, "O182": 2.258, "O116": 2.322}, "iao_charge": 1.53, "iao_charge_in_the_clean_stack": 1.54}], "new_bonds_angstrom": {"In1–O141": 2.38, "In1–O171": 2.45, "P26–H222": 1.42}, "broken_bonds_angstrom": {"In18–P26": 3.53, "O141–Hf219": 2.95}, "largest_move_of_a_host_atom_angstrom": {"within 5 Å": 0.76, "beyond": 0.46}, "included_correction_for_periodic_images_eV": 0.03, "near_atoms_angstrom": {"P25": [-1.15, -1.26, -1.13], "H222": [1.17, 0.95, -1.56], "In33": [-2.68, 0.23, 0.32], "P41": [-1.19, 1.68, 1.81], "In34": [0.31, -2.74, 0.38], "P42": [1.76, -1.22, 1.83], "P26": [2.03, 1.93, -1.01], "In18": [-0.13, 0.04, -3.06], "In36": [0.31, 3.21, 0.44], "In50": [0.27, 0.25, 3.31], "In37": [3.32, 0.24, 0.46], "P10": [2.01, -1.01, -3.94], "In17": [-2.71, -2.82, -2.41], "P30": [-4.16, 1.74, -1.12], "P46": [-4.1, -1.29, 1.83], "P28": [1.74, -4.25, -1.08], "P43": [-1.21, -4.2, 1.82], "P9": [-1.17, 1.89, -4.33], "In23": [3.33, 3.17, -2.92], "In1": [-2.8, 0.19, -5.4], "Hf205": [0.28, -0.26, -7.07], "O141": [-1.75, -0.16, -7.5], "Hf184": [-2.11, -2.39, -7.09], "O106": [-0.15, -2.26, -7.92], "O167": [0.44, 0.06, -9.05], "Hf143": [-2.94, 1.14, -8.62], "O182": [-2.51, -2.62, -8.98], "Hf219": [-0.76, -1.54, -9.9], "O116": [1.17, -2.83, -10.03], "O175": [-2.14, -0.17, -10.45], "O114": [0.47, -0.88, -11.44], "O147": [-1.12, -3.12, -11.18]}}, "change of HSE06's formation energy in a cell of twice the area, eV": 0.0, "higher_forms_without_the_electronic_search": {"HSE06": [{"eV_higher": 0.05, "net_spin_moment_mu_B": 0, "new_bonds_angstrom": {"P25–H222": 1.42}, "broken_bonds_angstrom": {"P25–In34": 3.46}}], "r²SCAN": [{"eV_higher": 0.05, "net_spin_moment_mu_B": 0, "new_bonds_angstrom": {"P25–H222": 1.43}, "broken_bonds_angstrom": {"P25–In34": 3.44}}, {"eV_higher": 0.12, "net_spin_moment_mu_B": 0, "new_bonds_angstrom": {"In33–H222": 2.15, "P41–H222": 1.42}, "broken_bonds_angstrom": {"In33–P41": 3.57}}, {"eV_higher": 0.17, "net_spin_moment_mu_B": 0, "new_bonds_angstrom": {"P41–H222": 1.42, "In50–H222": 2.11}, "broken_bonds_angstrom": {"P41–In50": 3.49}}, {"eV_higher": 0.2, "net_spin_moment_mu_B": 0, "new_bonds_angstrom": {"In37–H222": 2.12, "P42–H222": 1.42}, "broken_bonds_angstrom": {"In37–P42": 3.51}}, {"eV_higher": 0.35, "net_spin_moment_mu_B": 0, "new_bonds_angstrom": {"P41–H222": 1.42}, "broken_bonds_angstrom": {"P41–In51": 3.27}}]}}, {"charge": "0", "formation_energy_eV": {"HSE06": 1.68, "HISS": 1.77, "r²SCAN": 1.62}, "in_HSE06": {"net_spin_moment_mu_B": 1, "atoms": [{"atom": "H222", "bonds_angstrom": {"P25": 1.452}, "iao_charge": -0.01}, {"atom": "In17", "bonds_angstrom": {"P32": 2.536, "P14": 2.553, "P11": 2.58}, "bond_angles_degrees": [103.6, 104.7, 111.6], "iao_charge": 0.19, "iao_charge_in_the_clean_stack": 0.32}, {"atom": "P25", "bonds_angstrom": {"H222": 1.452, "In34": 2.575, "In33": 2.578, "In18": 2.61}, "bond_angles_degrees": [81.8, 82.7, 83.6, 115.7, 116.3, 123.2], "iao_charge": -0.19, "iao_charge_in_the_clean_stack": -0.32}], "new_bonds_angstrom": {"P25–H222": 1.45}, "broken_bonds_angstrom": {"In17–P25": 3.0}, "largest_move_of_a_host_atom_angstrom": {"within 5 Å": 0.52, "beyond": 0.19}, "hirshfeld_spins": {"In17": 0.32, "P25": 0.1, "H222": 0.07, "P14": 0.07}, "hyperfine_couplings_MHz": [{"atom": "In17", "isotope": "In-115", "isotropic": 3791.0, "principal_values": [3687.6, 3692.3, 3993.1]}, {"atom": "P11", "isotope": "P-31", "isotropic": 213.3, "principal_values": [196.3, 199.1, 244.3]}, {"atom": "P25", "isotope": "P-31", "isotropic": 212.9, "principal_values": [182.9, 225.6, 230.3]}, {"atom": "H222", "isotope": "H-1", "isotropic": 228.0, "principal_values": [226.9, 227.4, 229.7]}], "localised_orbitals": [{"eV": 0.93, "spin": "up", "filling": 1.0, "share_on_the_near_atoms": 0.58, "largest_shares": {"In17": 0.29, "P25": 0.1, "H222": 0.09, "P14": 0.07}}, {"eV": 1.82, "spin": "down", "filling": 0.0, "share_on_the_near_atoms": 0.51, "largest_shares": {"In17": 0.22, "P25": 0.07, "H222": 0.07, "P11": 0.05}}], "included_correction_for_periodic_images_eV": 0.0, "near_atoms_angstrom": {"H222": [0.0, 0.0, 0.0], "P25": [-0.81, -0.84, -0.87], "In33": [-2.75, 0.33, 0.37], "In18": [0.39, 0.56, -2.72], "P41": [-1.2, 1.78, 1.81], "In34": [0.33, -2.76, 0.41], "P42": [1.78, -1.19, 1.84], "P26": [1.91, 1.89, -1.19], "In37": [3.21, 0.31, 0.35], "In36": [0.34, 3.21, 0.35], "In50": [0.26, 0.29, 3.27], "In17": [-2.6, -2.76, -2.31], "P10": [1.99, -0.97, -4.02], "P28": [1.75, -4.2, -1.13], "P30": [-4.17, 1.82, -1.13], "P46": [-4.13, -1.27, 1.82], "P43": [-1.23, -4.18, 1.83], "P14": [-4.07, -1.15, -3.64], "P11": [-1.29, -4.35, -3.87], "P32": [-4.23, -4.29, -1.13]}}, "change of HSE06's formation energy in a cell of twice the area, eV": -0.02, "higher_forms_without_the_electronic_search": {"HSE06": [{"eV_higher": 0.08, "net_spin_moment_mu_B": 1, "new_bonds_angstrom": {"P25–H222": 1.52, "In33–H222": 2.0}, "broken_bonds_angstrom": {"P25–In33": 3.51}}], "r²SCAN": [{"eV_higher": 0.07, "net_spin_moment_mu_B": 1, "new_bonds_angstrom": {"P42–H222": 1.46}, "broken_bonds_angstrom": {"P42–In53": 2.96}}, {"eV_higher": 0.24, "net_spin_moment_mu_B": 1, "new_bonds_angstrom": {"P25–H222": 1.48, "In34–H222": 2.02}, "broken_bonds_angstrom": {"P25–In34": 3.46}}, {"eV_higher": 0.28, "net_spin_moment_mu_B": 1, "new_bonds_angstrom": {"In36–H222": 2.01, "P41–H222": 1.48}, "broken_bonds_angstrom": {"In36–P41": 3.49}}, {"eV_higher": 0.46, "net_spin_moment_mu_B": 1, "new_bonds_angstrom": {"In36–H222": 2.11}}]}}, {"charge": "−1", "formation_energy_eV": {"HSE06": 2.62, "HISS": 2.91, "r²SCAN": 2.3}, "in_HSE06": {"net_spin_moment_mu_B": 0, "atoms": [{"atom": "H222", "bonds_angstrom": {"In37": 2.121}, "iao_charge": -0.26}], "new_bonds_angstrom": {"In37–H222": 2.12}, "largest_move_of_a_host_atom_angstrom": {"within 5 Å": 0.31, "beyond": 0.17}, "localised_orbitals": [{"eV": 0.1, "spin": "both", "filling": 1.0, "share_on_the_near_atoms": 0.73, "largest_shares": {"H222": 0.28, "P26": 0.06, "P41": 0.06, "P42": 0.06}}], "included_correction_for_periodic_images_eV": 0.06, "near_atoms_angstrom": {"P25": [-1.09, -1.17, -1.15], "In18": [0.29, 0.46, -2.65], "In33": [-2.69, 0.25, 0.3], "In34": [0.28, -2.72, 0.36], "P41": [-1.27, 1.73, 1.79], "P42": [1.74, -1.28, 1.83], "H222": [1.73, 1.71, 1.65], "P26": [1.88, 1.86, -1.3], "In37": [3.04, 0.48, 0.52], "In36": [0.5, 3.05, 0.5], "In50": [0.31, 0.34, 3.19], "In17": [-2.67, -2.74, -2.38], "P10": [1.97, -0.97, -4.01], "P30": [-4.15, 1.78, -1.16], "P46": [-4.11, -1.28, 1.8], "P28": [1.74, -4.19, -1.13], "P43": [-1.23, -4.18, 1.82]}}, "change of HSE06's formation energy in a cell of twice the area, eV": 0.0, "higher_forms_without_the_electronic_search": {"r²SCAN": [{"eV_higher": 0.28, "net_spin_moment_mu_B": 0, "new_bonds_angstrom": {"P26–H222": 1.44}, "broken_bonds_angstrom": {"In23–P26": 3.12}}, {"eV_higher": 0.55, "net_spin_moment_mu_B": 0, "new_bonds_angstrom": {"P25–H222": 1.46}, "broken_bonds_angstrom": {"In17–P25": 2.95}}, {"eV_higher": 0.61, "net_spin_moment_mu_B": 0, "new_bonds_angstrom": {"P41–H222": 1.47}, "broken_bonds_angstrom": {"P41–In51": 2.97}}]}}], "agreement_of_the_functionals": {"formation_energies_of_one_sign": "2 of 3"}, "run_times": ["r²SCAN relaxation in our DFT code (221 atoms): 172 s on 16 vCPUs (AMD EPYC).", "search of the defect's forms with the learned potential PET-MAD, 2 runs (222 atoms): 274 to 385 s each on 16 vCPUs (AMD EPYC).", "r²SCAN single point with a search for lower states in our DFT code (221 atoms): 195 s on 32 vCPUs (AMD EPYC).", "r²SCAN rough single points on the proposed forms in our DFT code, 8 runs (222 atoms): 141 to 491 s each on 16 vCPUs (AMD EPYC, AMD EPYC 9755, Intel Xeon).", "r²SCAN relaxation in our DFT code, 27 runs (221 to 222 atoms): 13 to 33 s each on one H100.", "relaxations with a learned potential, and not DFT, 6 runs (222 atoms): 3 to 16 s each on one shared H100.", "r²SCAN single point with a search for lower states in our DFT code, 4 runs (222 atoms): 18 to 20 s each on one H100.", "HSE06 relaxation in our DFT code (221 atoms): 416 s on 32 vCPUs (AMD EPYC).", "HSE06 single point with a search for lower states in our DFT code (221 atoms): 71 s on one H200.", "HSE06 relaxation in our DFT code, 9 runs (222 to 443 atoms): 23 to 190 s each on one H100.", "HSE06 single point with a search for lower states in our DFT code, 6 runs (222 atoms): 63 to 74 s each on one H100.", "HISS single point with a search for lower states in our DFT code, 3 runs (222 atoms): 77 to 87 s each on one H100.", "HISS single point with a search for lower states in our DFT code (221 atoms): 102 s on one H200.", "TASK single point with a search for lower states in our DFT code, 3 runs (222 atoms): 18 to 19 s each on one H100.", "TASK single point with a search for lower states in our DFT code (221 atoms): 180 s on 32 vCPUs (AMD EPYC)."]}